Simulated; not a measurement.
{"formula": "FeCo3Sb12", "space_group": "R-3", "property": "electric field gradients and quadrupole couplings", "method": {"name": "r²SCAN", "program": "dft", "known_error": "In our tests on 74 crystals, none a known magnet or with a U, 83 quadrupole couplings lay typically 10% from the measured ones, but small ones can be far off, and in four salts with nearly degenerate d orbitals Fe's Mössbauer splittings were mostly 1.6 to 3 times too large."}, "notes": ["The gradients are for atoms at rest. Vzz is the tensor's principal value of largest size. A coupling is the size of eQVzz/h, for the isotope's tabulated quadrupole moment Q (Stone, IAEA, INDC(NDS)-0833, 2021). A site's number counts its element's sites in the structure's order.", "Spin–orbit coupling is left out, which can move the gradients at and beside Sb. In our tests it moved some heavy elements' by next to nothing, and Bi's in Bi₂Se₃ by over half.", "The gradients are those of the magnetic state, whose order, uneven filling of the orbitals or slight distortion can give a site a gradient or an asymmetry that the structure's symmetry forbids. Where it makes a site's atoms differ, the largest is given. An NQR line leaves out the hyperfine field of that order, which would split it.", "The remaining notes are on the crystal's structure and ground state.", "r²SCAN puts the magnetic metals Cr, Fe and Co too low in energy beside many of their compounds, so one that has been made can seem unstable, most of all where that element is among its competing phases.", "r²SCAN can give a metal moments that are too large, or that the real one lacks, and can choose the wrong order."], "caution": "Some of these results are doubtful; see the notes after them.", "structure": {"cell": {"a": 12.892, "c": 7.819}, "sites": [["Fe", "3a", 0, 0, 0], ["Co", "9e", 0.5, 0, 0], ["Sb", "18f", 0.0057, 0.1726, 0.8296], ["Sb", "18f", 0.0592, 0.6088, 0.2837]], "relaxed_in": "r²SCAN", "starting_structure": "a guess, made by putting other elements into another crystal's structure, and relaxing or resizing it with learned potentials"}, "values": {"sites": {"Fe": {"Vzz_1e21_V_per_m2": 6.59, "asymmetry": 0.0}, "Co": {"Vzz_1e21_V_per_m2": -1.46, "asymmetry": 0.42, "isotope": "59Co", "quadrupole_coupling_size_MHz": 14.8, "highest_NQR_line_MHz": 3.12}, "Sb1": {"Vzz_1e21_V_per_m2": -17.7, "asymmetry": 0.63, "Vzz_axis": "at 31° to its shortest bond (to Co)", "isotope": "121Sb", "quadrupole_coupling_size_MHz": 232, "highest_NQR_line_MHz": 65.3}, "Sb2": {"Vzz_1e21_V_per_m2": -17.9, "asymmetry": 0.67, "Vzz_axis": "at 25° to its shortest bond (to Co)", "isotope": "121Sb", "quadrupole_coupling_size_MHz": 235, "highest_NQR_line_MHz": 65.6}}}, "ground_state": {"method": "r²SCAN", "program": "dft", "energy_above_hull_meV_per_atom": 13, "magnetic_order": "antiferromagnetic", "kind_of_order_is_decided_in_this_method": false}, "notes_on_the_results": {"notes": ["By Löwdin's projections, Sb1's p orbital along the axis of Vzz holds 1.22 electrons, and the two across it 1.06 each on average; Sb2's p orbital along the axis of Vzz holds 1.21 electrons, and the two across it 1.04 each on average. These counts move charge from anions to cations, so they compare only between sites with like neighbours, and to about 0.03 electron. In our tests an imbalance of under 0.2 electron followed the gradient poorly.", "At Fe and Co, a coarser mesh of k-points may change the gradient by up to a quarter, or by 0.04 × 10²¹ V/m² where it is small.", "The remaining notes are on the crystal's structure and ground state.", "The magnetic order is undecided, since the lowest states are too close to rank with confidence.", "The ground state's bands, in r²SCAN, touch or overlap only slightly, and that functional can close a real gap."]}, "run_times": {"this_property": ["r²SCAN single point with electric field gradients, 2 runs (32 atoms, spin-polarised): 64 s (81 k-points) and 3.6 min (128 k-points) on 16 vCPUs.", "r²SCAN single point (32 atoms, 128 k-points, spin-polarised): 2.2 min on 16 vCPUs (AMD EPYC).", "Together these used 1.8 vCPU-hours."]}}